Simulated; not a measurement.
{"formula": "WBe2", "space_group": "P6_3/mmc", "property": "plasma frequency and Fermi velocity", "method": {"name": "r²SCAN", "program": "The DFT code and BoltzTraP2 26.3.1", "known_error": "In our tests on 28 metals, its plasma frequencies missed the measured ones by 13% in the median and were mostly too high, most of all in the magnets Fe and FeSn, at 1.7 and 2.6 times the measured."}, "notes": ["BoltzTraP2 interpolated the bands from 336 irreducible k-points. The sums over the Fermi surface are at 300 K, without spin–orbit coupling. The plasma frequency is Drude's, unscreened. All electrons are taken to have one mean free path λ, which isn't calculated. Correlations that make electrons heavier are left out."], "values": {"plasma_frequency_eV": 3.35, "rms_fermi_velocity_1e5_m_per_s": 3.54, "resistivity_times_mean_free_path_1e-16_ohm_m2": 17.9, "lowest_plasma_frequency_eV": 3.03, "highest_plasma_frequency_eV": 3.91, "resistivity_times_mean_free_path_along_best_axis_1e-16_ohm_m2": 13.2, "resistivity_times_mean_free_path_along_worst_axis_1e-16_ohm_m2": 21.8}, "structure": {"cell": {"a": 4.441, "c": 7.302}, "sites": [["W", "4f", "1/3", "2/3", 0.0628], ["Be", "2a", 0, 0, 0], ["Be", "6h", 0.8298, 0.6596, 0.25]], "relaxed_in": "r²SCAN", "starting_structure": "a calculated one from the Materials Project"}, "ground_state": {"method": "r²SCAN", "program": "dft", "energy_above_hull_meV_per_atom": 0, "magnetic_order": "none"}, "notes_on_the_results": {"notes": ["The plasma frequency is 3.03 eV in the ab plane and 3.91 along c, with a root mean square of 3.35. On their own k-mesh, these sums have 0.36 states per eV and atom at the Fermi level.", "The resistivity times λ is 21.8 × 10⁻¹⁶ Ω m² in the ab plane and 13.2 along c, with a harmonic mean of 17.9.", "The remaining notes are on the crystal's structure and ground state.", "An estimate puts this formula's other structure higher. It rests on a stored DFT result in the DFT code's r²SCAN+rVV10, shifted by a fit to the scale of the DFT code's r²SCAN. Only the shift depends on a structure that a learned potential relaxed."]}, "run_times": {"this_property": ["r²SCAN single point with band energies, 5 runs (12 atoms, 486 k-points): from 9 s (bands at 135 k-points) to 31 s (bands at 320 k-points) on 4 vCPUs, summing to 92 s.", "BoltzTraP2, band interpolation and Boltzmann transport, 3 runs (12 atoms, 4 bands): from 5 s (64 irreducible k-points) to 6 s (336 irreducible k-points) on 4 vCPUs (AMD EPYC), summing to 16 s.", "Together these used 7.2 vCPU-minutes."]}}